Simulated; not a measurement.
{"formula": "NaTlTeBr6", "space_group": "P-31c", "property": "Bader charges", "method": {"name": "r²SCAN+rVV10, with Bader's analysis of the density", "program": "our DFT code", "known_error": "In our tests on over 100 crystals, our DFT code's and VASP's mean charges of an element differed by 0.01 e in the median, and by about 0.3 e at most, in perchlorates, where our DFT code's match a calculation with all the electrons."}, "notes": ["A Bader charge is not an oxidation state: in a salt it's usually smaller, and in an alloy it also counts how the atoms share the space.", "Our own script averages the atoms' charges, and gives any maximum of the density on a bond between two like atoms of a non-metal or metalloid to those atoms.", "The values leave out spin–orbit coupling.", "The remaining notes are on the crystal's structure and ground state.", "Without spin–orbit coupling, the gap in r²SCAN+rVV10 of a halide of Tl or Pb is typically about 10% too narrow.", "With spin–orbit coupling a gap in r²SCAN+rVV10 is usually too narrow, so it needn't be nearer the real one than the gap without."], "values": {"mean_charges_e": {"Na": 0.87, "Tl": 0.72, "Te": 1.44, "Br": -0.51}, "mean_basin_volumes_Å3": {"Na": 9.5, "Tl": 32.3, "Te": 19.8, "Br": 41.0}}, "structure": {"cell": {"a": 7.323, "c": 13.544}, "sites": [["Na", "2c", "1/3", "2/3", 0.25], ["Tl", "2b", 0, 0, 0], ["Te", "2d", "2/3", "1/3", 0.25], ["Br", "12i", 0.0212, 0.3772, 0.6321]], "relaxed_in": "r²SCAN+rVV10", "starting_structure": "a calculated one from the Alexandria database"}, "ground_state": {"method": "r²SCAN+rVV10", "program": "our DFT code", "energy_above_hull_meV_per_atom": 44, "magnetic_order": "none"}, "notes_on_the_results": {"notes": ["The basins leave out 2% of the cell, where the density is under 0.001 electrons per bohr³."]}, "run_times": {"this_property": ["Our DFT code, r²SCAN+rVV10 single point with Bader charges (18 atoms, 75 k-points): 11 s on 16 vCPUs (Intel Xeon)."]}}